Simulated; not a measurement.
{"material": "amorphous Si₂₇Sb₁₀Se₆₃", "family": "selector and phase-change alloys", "design": {"base": "Se", "second": "Sb", "second_percent": 10, "third": "Si", "third_percent": 27, "fourth": null, "fourth_percent": 0}, "nominal_atomic_percent": {"Sb": 10.0, "Se": 63.0, "Si": 27.0}, "method": "One cell of this glass, which learned potentials quenched from the melt and DFT then relaxed. One cell's values scatter about the glass's. The melts were cooled under a load, which was chosen to bring six trial glasses near their measured densities. So fast a quench leaves more disorder than a real glass has, and the composition may really crystallise or unmix. VASP then calculated the cells in r²SCAN+rVV10 at one k-point, without spin. A cell counts as relaxed if no force is over 0.15 eV/Å. A learned potential proposes how the ions follow a strain or a field, and directions in which it slides are pinned. That can leave one cell's modulus a fifth too high. The moduli are Voigt's averages, an upper bound. Neighbours are counted within 0.4 Å of the sum of their covalent radii but not across four-membered rings, and their means are over the atoms. The mean bond length averages each kind of bond's median. The formation energy is from the elements' crystals and molecules, whose runs had their own cutoff and k-meshes, with no correction. The electrons' responses are plain r²SCAN's. The spectrum is of independent electrons on a finer mesh, with the empty bands raised by HSE06's shift. Tauc's line is fitted where α is 100,000 to 400,000 per cm. The index is at 1550 nm, from that spectrum alone. The index leaves out the defects' absorption, below the Tauc gap or under 0.25 eV in r²SCAN. A nearly gapless cell's index can be a fifth from the others'.", "check_against_measurements": {"summary": "Against measurements on chalcogenide films and glasses, this method's mean error, and its root-mean-square error in a change, were: density 3% low and 4% (32 cases, and 1 with no value); Young's modulus 14% low and 20% (32 cases); index 7% high and 11% (18 cases); dielectric constant κ 4% high and 24% (8 cases, and 2 with no value); Tauc gap 22% low and 29% (27 cases). Over amorphous materials of all sorts, they were 1% high and 2% for 50 bond lengths, and 1% high and 13% for 53 coordination numbers. Between like materials the Tauc gap did no better than predicting no change. There were too few cases to judge dielectric constant κ. No formation energy or thermal conductivity was compared.", "properties": {"density": {"bar": "met", "least_change_taken_as_resolved": "10%"}, "Young's modulus": {"bar": "missed, with an error in a change of 20%, against a bar of 13% and 44% for predicting no change", "least_change_taken_as_resolved": "22%"}, "refractive index": {"bar": "missed, with an error in a change of 11%, against a bar of 3.5% and 22% for predicting no change", "least_change_taken_as_resolved": "13%"}, "mean bond length": {"bar": "missed, with an error in a change of 2.7% among films, against a bar of 2% and 22% for predicting no change", "least_change_taken_as_resolved": "4%"}, "mean coordination number": {"bar": "missed, with an error in a change of 13% (15% among films), against a bar of 10% and 69% for predicting no change", "least_change_taken_as_resolved": "17%"}}, "failed": {"Tauc gap, between like materials": "an error in a change of 29%, against a bar of 9% and 24% for predicting no change"}}, "atoms_in_the_cell": {"Sb": 10, "Se": 63, "Si": 27}, "density_g_per_cm3": 3.665, "youngs_modulus_gpa": 14.331, "mean_coordination": 2.66, "mean_bond_length_angstrom": 2.362, "formation_energy_ev_per_atom": -0.342, "bulk_modulus_gpa": 11.261, "shear_modulus_gpa": 5.564, "failures": [], "structure_from_the_learned_potential": {"cubic_cell_side_angstrom": 14.514, "positions_angstrom": {"Sb": [[0.507, 12.046, 4.784], [14.152, 8.502, 6.615], [1.661, 12.127, 7.495], [14.243, 9.305, 10.821], [3.569, 10.275, 6.37], [2.571, 10.926, 1.942], [11.693, 9.734, 5.959], [4.167, 5.076, 8.688], [8.976, 4.475, 11.582], [4.712, 1.797, 4.798]], "Se": [[5.911, 8.065, 0.019], [8.296, 2.474, 0.416], [3.256, 3.27, 6.704], [5.0, 7.88, 10.54], [3.135, 5.813, 13.972], [3.156, 13.778, 12.663], [14.305, 0.741, 13.666], [12.47, 1.315, 9.799], [14.309, 6.488, 1.562], [5.575, 5.783, 5.533], [6.032, 13.552, 4.126], [5.112, 10.597, 2.247], [4.418, 2.405, 0.075], [1.529, 3.497, 2.009], [14.22, 10.521, 8.376], [6.92, 2.449, 5.913], [9.081, 6.3, 0.686], [9.201, 4.951, 4.395], [7.227, 8.09, 3.519], [9.64, 0.028, 4.637], [11.966, 8.514, 9.84], [2.829, 10.592, 10.478], [6.522, 4.119, 9.08], [6.318, 13.734, 0.169], [11.651, 3.629, 0.106], [2.816, 8.086, 7.516], [0.83, 5.89, 5.056], [1.179, 7.157, 10.558], [12.286, 7.251, 13.396], [6.4, 4.947, 12.862], [5.617, 10.757, 7.985], [3.414, 3.737, 10.789], [11.874, 5.704, 7.081], [2.684, 14.231, 1.601], [11.342, 7.965, 4.022], [0.265, 11.876, 14.439], [12.902, 3.633, 4.085], [8.821, 7.406, 6.883], [11.164, 13.329, 0.099], [9.017, 7.054, 11.253], [6.666, 1.503, 11.747], [4.811, 0.669, 9.116], [0.998, 9.519, 4.59], [11.083, 12.813, 8.106], [3.429, 7.433, 2.949], [0.085, 3.936, 7.906], [9.049, 13.562, 11.397], [7.391, 13.791, 7.724], [2.398, 9.266, 14.46], [9.847, 2.103, 7.608], [12.596, 12.436, 11.526], [1.365, 0.908, 9.247], [3.189, 14.443, 5.975], [8.477, 11.883, 2.193], [0.289, 4.298, 12.958], [9.543, 10.381, 12.791], [8.782, 10.416, 9.153], [8.551, 11.038, 5.646], [11.87, 4.773, 10.96], [6.09, 11.373, 11.712], [13.207, 0.726, 6.394], [12.468, 11.774, 4.595], [5.941, 4.818, 2.087]], "Si": [[3.072, 1.262, 7.805], [3.754, 7.619, 0.678], [8.42, 0.823, 6.397], [6.858, 6.037, 0.395], [0.099, 4.855, 3.155], [5.494, 6.627, 3.407], [12.664, 4.998, 13.13], [14.047, 1.76, 8.225], [13.172, 13.276, 13.564], [1.459, 13.794, 14.189], [5.299, 2.576, 10.245], [6.282, 12.51, 2.085], [9.509, 4.306, 14.143], [8.235, 12.804, 4.262], [6.457, 2.768, 13.612], [11.473, 0.532, 7.892], [4.246, 0.134, 14.469], [10.578, 12.398, 12.608], [5.065, 10.177, 10.069], [2.898, 8.41, 9.777], [8.952, 12.148, 7.628], [13.595, 4.71, 5.985], [7.71, 6.523, 5.126], [8.31, 11.419, 11.145], [11.271, 7.008, 11.355], [10.449, 6.509, 5.497], [1.188, 5.097, 0.402]]}}, "structure_relaxed_by_dft": {"cubic_cell_side_angstrom": 14.659, "positions_angstrom": {"Sb": [[0.534, 12.07, 4.622], [14.336, 8.715, 6.898], [1.694, 12.414, 7.292], [14.287, 9.252, 11.049], [3.609, 10.427, 6.286], [2.589, 11.032, 1.816], [11.9, 9.998, 6.188], [4.229, 4.891, 8.763], [9.052, 4.367, 11.821], [4.822, 2.386, 4.706]], "Se": [[5.949, 8.047, 0.073], [8.358, 2.377, 0.444], [3.351, 3.096, 6.803], [5.074, 8.152, 10.491], [3.183, 5.738, 14.249], [3.058, 14.187, 12.844], [14.26, 0.69, 13.773], [12.562, 1.327, 9.75], [14.52, 6.604, 1.673], [5.773, 6.082, 5.712], [6.21, 13.82, 4.053], [5.066, 10.677, 2.511], [4.542, 2.39, 0.343], [1.475, 3.559, 2.185], [14.415, 10.566, 8.792], [7.208, 2.703, 5.525], [9.143, 6.224, 0.757], [9.428, 5.196, 4.553], [7.362, 8.17, 3.47], [9.817, 0.015, 4.525], [12.073, 8.341, 10.022], [2.872, 10.837, 10.394], [6.53, 3.784, 9.163], [6.137, 13.651, 0.158], [11.711, 3.595, 0.254], [2.8, 8.27, 7.537], [0.866, 5.997, 5.228], [1.349, 7.266, 10.674], [12.363, 7.207, 13.618], [6.483, 4.886, 13.082], [5.668, 10.94, 7.882], [3.416, 3.609, 10.88], [12.038, 5.811, 7.272], [2.513, 14.63, 1.64], [11.633, 8.189, 4.255], [0.313, 12.016, 14.558], [13.021, 3.821, 4.228], [9.012, 7.71, 6.962], [11.234, 13.241, 0.033], [9.087, 6.94, 11.477], [6.536, 1.335, 12.008], [4.783, 0.397, 9.281], [0.985, 9.554, 4.699], [11.151, 13.046, 8.138], [3.543, 7.518, 3.057], [0.139, 3.93, 7.991], [9.189, 13.764, 11.476], [7.489, 14.116, 7.574], [2.515, 9.245, 14.543], [10.049, 2.183, 7.402], [12.708, 12.485, 11.585], [1.362, 0.84, 9.302], [3.104, 14.322, 6.047], [8.509, 11.93, 2.128], [0.257, 4.328, 13.236], [9.543, 10.486, 12.663], [8.839, 10.716, 9.069], [8.72, 11.253, 5.592], [11.924, 4.653, 11.253], [6.14, 11.682, 11.61], [13.435, 0.719, 6.387], [12.608, 11.946, 4.675], [6.008, 4.827, 2.228]], "Si": [[3.124, 1.03, 7.835], [3.766, 7.625, 0.75], [8.535, 0.969, 6.185], [6.892, 6.032, 0.501], [0.117, 4.998, 3.316], [5.608, 6.7, 3.509], [12.753, 4.955, 13.417], [14.228, 1.742, 8.253], [13.272, 13.288, 13.659], [1.375, 14.034, 14.382], [5.242, 2.339, 10.387], [6.278, 12.531, 2.155], [9.565, 4.225, 14.393], [8.34, 12.978, 4.139], [6.467, 2.698, 13.836], [11.613, 0.589, 7.799], [4.174, 0.139, 0.077], [10.67, 12.469, 12.628], [5.1, 10.437, 9.998], [2.936, 8.623, 9.788], [9.03, 12.445, 7.533], [13.753, 4.832, 6.146], [7.899, 6.781, 5.217], [8.355, 11.675, 11.081], [11.349, 6.915, 11.579], [10.675, 6.73, 5.672], [1.198, 5.131, 0.539]]}}, "run_times": ["melt and quench on a learned NEP in LAMMPS, and an anneal on PET-MAD-S 1.6, 6 runs (100 atoms): 982 to 1,102 s each on 4 vCPUs (AMD EPYC).", "r²SCAN+rVV10 relaxation in VASP, 6 runs (100 atoms): 907 to 2,827 s each on 16 vCPUs (AMD EPYC, Intel Xeon).", "r²SCAN response to a field in VASP, 4 runs (100 atoms): 2,199 to 4,121 s each on 16 vCPUs (AMD EPYC).", "r²SCAN+rVV10 force constants in VASP, 4 runs (100 atoms): 619 to 938 s each on 16 vCPUs (AMD EPYC, Intel Xeon).", "r²SCAN+rVV10 elastic constants in VASP, with no result: 1,858 s on 16 vCPUs (AMD EPYC).", "HSE06 levels in VASP, 4 runs (100 atoms): 167 to 285 s each on 16 vCPUs (AMD EPYC).", "r²SCAN optical spectrum in VASP, 4 runs (100 atoms): 420 to 1,576 s each on 16 vCPUs (AMD EPYC, Intel Xeon).", "r²SCAN+rVV10 elastic constants in VASP, 5 runs (100 atoms): 625 to 1,347 s each on 16 vCPUs (AMD EPYC, Intel Xeon)."]}